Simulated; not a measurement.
{"formula": "La3ZnGa2", "space_group": "P-3m1", "property": "Bader charges", "method": {"name": "r²SCAN, with Bader's analysis of the density", "program": "our DFT code", "known_error": "In our tests on over 100 crystals, our DFT code's and VASP's mean charges of an element differed by 0.01 e in the median, and by about 0.3 e at most, in perchlorates, where our DFT code's match a calculation with all the electrons."}, "notes": ["Sites are numbered by element in the order of the structure's list, and are given only where an element's atoms differ by 0.05 e or more.", "A Bader charge is not an oxidation state: in a salt it's usually smaller, and in an alloy it also counts how the atoms share the space.", "Our own script averages the atoms' charges, and gives any maximum of the density on a bond between two like atoms of a non-metal or metalloid to those atoms.", "Electrons between the atoms, as in an electride, count as an atom's unless the density has a maximum there."], "values": {"mean_charges_e": {"La": 1.19, "Zn": -0.91, "Ga": -1.33}, "charges_of_unlike_sites_e": {"Ga1": -1.25, "Ga2": -1.45, "Ga3": -1.31}, "mean_basin_volumes_Å3": {"La": 25.1, "Zn": 25.9, "Ga": 29.8}}, "structure": {"cell": {"a": 5.334, "c": 13.062}, "sites": [["La", "2c", 0, 0, 0.2491], ["La", "2d", "1/3", "2/3", 0.0816], ["La", "2d", "1/3", "2/3", 0.582], ["Zn", "2d", "1/3", "2/3", 0.3308], ["Ga", "1a", 0, 0, 0], ["Ga", "1b", 0, 0, 0.5], ["Ga", "2d", "1/3", "2/3", 0.8274]], "relaxed_in": "r²SCAN", "starting_structure": "a calculated one from the Alexandria database"}, "ground_state": {"method": "r²SCAN", "program": "our DFT code", "energy_above_hull_meV_per_atom": 41, "magnetic_order": "none"}, "run_times": {"this_property": ["Our DFT code, r²SCAN single point with Bader charges (12 atoms, 324 k-points): 45 s on 4 vCPUs (AMD EPYC)."]}}